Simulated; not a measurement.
{"fragment": "SiH2Cl", "formula": "SiH2Cl", "covered_by": "Me-amd*, 4 in the cell, or 2.7 a nm²", "abbreviations": {"Me-amd": "N,N'-dimethylacetamidinate, C4H9N2"}, "face": "CoSi₂(111)", "about": "Part of a network of reactions for the thermal atomic layer deposition of CoSi2 on itself. The slab was cut from the crystal at rev-vdW-DF2's lattice (a = 5.349 Å), and is 10.7 Å thick, with its lowest 50% of atoms held and Si outermost. In rev-vdW-DF2 it had the lowest surface energy of 18 endings of 9 low-index faces that aren't polar, each in its smallest cell, at chemical potentials midway between those of the film's equilibria with its two neighbouring solids. In rev-vdW-DF2's tests of this slab with Cl, CO and an adatom, a finer k-mesh than the energies' moved an energy of adsorption by up to 0.02 eV (1.6%), a wider cell (where the site was the same) by 0.01 eV (1.2%), and more held layers by 0.09 eV (7.5%), where the percentages are of those energies' mean size.", "method": "Plane-wave PAW DFT in our DFT code. rev-vdW-DF2 made the structures and vibrations, from starts that learned potentials proposed, and r²SCAN+rVV10, optB88-vdW and RPBE are single points on those structures. optB88-vdW is close kin to rev-vdW-DF2, so their agreement shows little. RPBE has no dispersion, so it binds large fragments too weakly, to the slab and to each other. A star marks what is adsorbed. Energies are electronic, with no zero-point energy unless they say so. PET-MAD ran with D3 dispersion. The slab is Co48Si96, with its lowest 72 atoms held, in a cell of 1.49 nm² by 27.5 Å, with a dipole correction. Its k-mesh is 2×2 shifted for structures and 3×3 shifted for energies, which are extrapolated from a Gaussian smearing of 0.2 eV. Each energy had a search for lower electronic states. rev-vdW-DF2's also tested for a magnet, and the other methods have spin only where it found one. In a bond or a structure the slab's atoms are marked (s) and the layer's (l), and z is from the slab's highest atom under the layer alone. Atoms count as bonded within 1.22 times the sum of their covalent radii plus 0.1 Å, and hollows of different stacking aren't told apart. Wavenumbers are with the slab held still, so by the reduced mass the stretch of a bond to one of its atoms is too low, by up to about half where that atom is much the lighter. The layer is held still too, so the stretch of a heavy atom's bond to one of its light atoms can be several times too low. The layer's copies are spectators, and whatever the equation names is added to them. Every structure has that same count, which stay whole on the slab but are arranged anew, and its energy is taken against the layer alone, as its own search arranged it, which needn't be the lowest way. What is added can squeeze the spectators into the rest of a small cell, which can cost more than on a wide face at this coverage. Only a metal atom that is added, bare or in a complex, may bond to spectators, and not if one of its ligands is their like. Any other bond to one counts as another species, and so as another step. Whether such a layer would form, or last at a process's temperature, isn't tested here.", "the_layer_alone_in_rev-vdW-DF2": {"copies_by_their_bonds": {"N to 1 Co; N to 1 Si": 3, "N to 1 Co and 1 Si; N to 1 Si": 1}}, "known_errors": ["Against 9 binding energies of H, O and small molecules on Ru, Rh and Ir, derived from measurements, the mean absolute error was 0.33 eV (29% of the mean size) in rev-vdW-DF2, 0.49 (43%) in r²SCAN+rVV10, 0.33 (29%) in optB88-vdW and 0.29 (25%) in RPBE. In rev-vdW-DF2, all of them were too strong. RPBE's error is mostly that of NH₃ and two alkanes, which it binds too weakly or not at all. In rev-vdW-DF2, 7 differences between them of over 0.2 eV (0.61 on average) were 25% off, and 100% had the right sign. So rev-vdW-DF2 missed our pass mark (0.2 eV and 25%, with differences under 50% off and 85% right in sign). Trends between faces are barely tested. No measured case had a halogen, a precursor or a large ligand, or was on Mo or a compound.", "That check is of clean faces. Among spectators only two values were checked, water's binding among O on Ru and CO's barrier to burning among O on Rh (with 0.44 of a layer, against the measured 0.5), and the mean absolute error was 0.18 eV (20% of the mean size) in rev-vdW-DF2, 0.33 (37%) in r²SCAN+rVV10, 0.18 (21%) in optB88-vdW and 0.27 (30%) in RPBE. These are too few for a pass.", "A lower arrangement may exist. A fragment that is no step's reactant has seldom had such a start.", "Of 161 random states and tops on covered faces, a search twice as long from another seed found one lower by over 0.1 eV for 29 (18%), by 1.12 eV at most, and only a higher one for 25. It found one for 1 of the 2 that had none.", "In 14 random cases with no spin in the narrower cells, VASP's r²SCAN+rVV10 gave the saddles' heights over their two ends within 0.008 eV of this program's on average (1.0% of their mean size), and 0.04 eV at worst."], "search": "The learned potential PET-MAD relaxed 68 starts, and then 32 changes to the lowest. Some were set aside, as it broke up (5 starts); it bonded to a spectator (1 start). Another learned potential relaxed the lowest again. DFT relaxed 4 of the proposed structures.", "reaction": "SiH4(g) + HCl(g) → SiH2Cl* + 1.5 H2(g)", "its_energy_eV": {"covered": {"rev-vdW-DF2": -2.19, "r²SCAN+rVV10": -2.24, "optB88-vdW": -2.33, "RPBE": -1.11, "range": "1.22 eV, 62% of their mean size (0.14 eV without RPBE)", "signs": "agree"}, "clean": {"rev-vdW-DF2": -1.74, "r²SCAN+rVV10": -1.89, "optB88-vdW": -1.72, "RPBE": -1.1}}, "rise_from_the_clean_face_eV": {"rev-vdW-DF2": -0.45, "r²SCAN+rVV10": -0.34, "optB88-vdW": -0.61, "RPBE": -0.02, "range": "0.59 eV, 166% of their mean size (0.27 eV without RPBE)", "signs": "too near zero to tell"}, "in_rev-vdW-DF2": {"bonded": "Si to 1 Co and 1 Si", "bonded_on_the_clean_face": "Si to 1 Co and 1 Si", "bonds_to_the_slab_Å": {"Si1–Co(s)": [2.28], "Si1–Si(s)": [2.65]}, "own_bonds_Å": {"Si1–H2": 1.5, "Si1–H3": 1.5, "Si1–Cl4": 2.22}, "bader_charge_e": -0.26, "bader_charges_e": {"Si1": 1.81, "H2": -0.65, "H3": -0.65, "Cl4": -0.77}, "work_function_eV": {"the_layer_alone": 2.35, "with_it": 2.86}, "wavenumbers_cm-1": "73 90 128 180 258 368 470 719 773 897 2086 2112", "to_the_nearest_spectators_Å": ["H2–C(l) 2.51", "Cl4–H(l) 2.52", "Cl4–H(l) 2.70"], "structure_Å": "Si1 0.00 0.00 1.74; H2 -0.73 1.19 2.28; H3 1.37 0.16 2.33; Cl4 -0.73 -1.44 3.26; Co(s) -0.15 -0.44 -0.50; Si(s) 1.00 1.54 -0.17; C(l) -3.01 2.24 2.40; H(l) -2.55 -3.18 3.15; H(l) 1.36 -3.09 2.84"}, "notes": ["Some of the clean face's values are from a cell of another width."], "run_times": ["a search for a fragment's layers with the learned potential PET-MAD (249 atoms): 7,604 s on 16 vCPUs (AMD EPYC).", "anneals by molecular dynamics, and relaxations with a learned potential, and not DFT (204 atoms): 134 s on one shared H100.", "relaxations with a learned potential, and not DFT, 2 runs (204 to 208 atoms): 2 to 3 s each on one shared H100.", "rev-vdW-DF2 relaxation of a slab in our DFT code, 8 runs (204 to 208 atoms): 276 to 861 s each on 16 vCPUs (AMD EPYC, Intel Xeon).", "rev-vdW-DF2 single point on a slab in our DFT code, with a search for lower electronic states, 3 runs (204 to 208 atoms): 432 to 929 s each on 32 vCPUs (AMD EPYC, Intel Xeon).", "a search for a fragment's poses with the learned potential PET-MAD (148 atoms): 325 s on 16 vCPUs (AMD EPYC).", "a search for a fragment's poses among spectators with the learned potential PET-MAD (208 atoms): 1,255 s on 16 vCPUs (Intel Xeon).", "r²SCAN+rVV10 single point on a slab in our DFT code, with a search for lower electronic states, 2 runs (204 to 208 atoms): 180 to 211 s each on 32 vCPUs (AMD EPYC).", "optB88-vdW single point on a slab in our DFT code, with a search for lower electronic states, 2 runs (204 to 208 atoms): 84 to 127 s each on 32 vCPUs (AMD EPYC, Intel Xeon).", "RPBE single point on a slab in our DFT code, with a search for lower electronic states, 2 runs (204 to 208 atoms): 52 to 67 s each on 32 vCPUs (AMD EPYC, Intel Xeon).", "rev-vdW-DF2 single point on a slab in our DFT code, with a search for lower electronic states (204 atoms): 98 s on 16 vCPUs (Intel Xeon).", "rev-vdW-DF2 force constants of an adsorbate by finite differences in our DFT code (208 atoms): 1,023 s on 16 vCPUs (Intel Xeon)."]}